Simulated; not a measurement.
{"formula": "V6SnGe", "space_group": "Amm2", "property": "orbital make-up of the electronic states", "method": {"name": "r²SCAN, with Löwdin's projections of the states", "program": "our DFT code", "known_error": "In our tests on 61 crystals, our DFT code and VASP agreed within 0.05 eV on a centre and 1 point on a share nine times in ten, but another choice of orbitals often changes a share by 10 to 60% of itself, and typically moves a centre by 0.1 eV, or by 0.3 for an early metal's d and 0.7 for a metal's p."}, "notes": ["Our DFT code projects the states on free atoms' orbitals, made orthogonal by Löwdin's method, and our own script averages over energy, so counts and shares are approximate.", "A shell's centre is the mean energy of the middle 80% of its filled states, over all its element's atoms, and its marks are the means around their 10% and 90% points. Its count includes its share of the bonds, so a formally empty shell has one too.", "Energies are from the Fermi level, and states are counted down to −17 eV. A shell may have gaps between its marks, so its centre is a mean and needn't be a level. Weight in a distant band can pull a mark far out, and the centre too.", "Densities of states are of both spins, and are converged to about 5%, except beside narrow peaks and in dips. Those at the Fermi level are averaged over about 0.1 eV, so beside a steep edge they take in its tail.", "The rest of the states lies in shells that aren't named, such as most elements' outer s, or in no orbital, as between the atoms. Most metals' empty p shells aren't projected on, so their neighbours' counts and shares take in part of that weight.", "These states are calculated without spin–orbit coupling, which would split Sn 5p.", "The remaining notes are on the crystal's structure and ground state.", "r²SCAN can give a metal moments that are too large, or that the real one lacks, and can choose the wrong order."], "caution": "The crystal's structure or ground state is in some doubt; see the notes after the results.", "structure": {"cell": {"a": 4.37, "b": 5.884, "c": 9.004}, "sites": [["V", "2a", 0, 0, 0], ["V", "2b", 0.5, 0, 0.2625], ["V", "4d", 0, 0.2464, 0.7321], ["V", "4e", 0.5, 0.2384, 0.0337], ["Sn", "2a", 0, 0, 0.4748], ["Ge", "2b", 0.5, 0, 0.7882]], "relaxed_in": "r²SCAN", "starting_structure": "a calculated one from the Alexandria database"}, "values": {"filled_shells": {"V 3d": {"electrons_per_atom": 4.0, "centre_eV": -1.6, "lower_mark_eV": -3.6, "upper_mark_eV": -0.4}, "Sn 5s": {"electrons_per_atom": 1.3, "centre_eV": -8.71, "lower_mark_eV": -9.9, "upper_mark_eV": -5.6}, "Sn 5p": {"electrons_per_atom": 3.2, "centre_eV": -3.6, "lower_mark_eV": -5.5, "upper_mark_eV": -1.4}, "Ge 4s": {"electrons_per_atom": 1.4, "centre_eV": -9.53, "lower_mark_eV": -10.5, "upper_mark_eV": -6.4}, "Ge 4p": {"electrons_per_atom": 3.3, "centre_eV": -3.6, "lower_mark_eV": -5.4, "upper_mark_eV": -1.6}}, "states_at_the_fermi_level_per_eV_per_atom": 0.73, "mean_states_per_eV_per_atom_in_ranges_from_the_fermi_level": {"−1.5 to 0 eV": 1.2, "−0.3 to 0 eV": 0.63, "0 to 0.3 eV": 0.71, "0 to 1.5 eV": 0.85}, "shares_at_the_fermi_level_percent": {"V 3d": 91, "Ge 4p": 2, "Sn 5p": 2, "the rest": 4}, "states_at_the_fermi_level_per_eV_per_atom_of_its_element": {"V 3d": 0.89, "Sn 5s": 0.008, "Sn 5p": 0.12, "Ge 4s": 0.01, "Ge 4p": 0.12}}, "ground_state": {"method": "r²SCAN", "program": "our DFT code", "energy_above_hull_meV_per_atom": 78, "magnetic_order": "ferrimagnetic", "kind_of_order_is_decided_in_this_method": false}, "notes_on_the_results": {"notes": ["Within 1.5 eV of the Fermi level the density of states, per eV and atom and averaged over about 0.1 eV, is highest (1.67) at −1.40 eV. It stays above half of that from −1.78 to −0.33 eV, which reaches beyond those 1.5 eV. Within 1.5 eV of the Fermi level it is lowest (0.61) at −0.15 eV.", "The remaining notes are on the crystal's structure and ground state.", "Another structure of this formula, one built by analogy with a form of V₆GeSi, in space group Pm-3, lies 37 meV per atom below the crystal.", "The magnetic order is undecided, since the lowest states are too close to rank with confidence."]}, "run_times": {"this_property": ["Our DFT code, r²SCAN single point with density of states (8 atoms, 392 k-points, 2,535-point k-mesh for the density of states, spin-polarised): 57 s on 16 vCPUs (AMD EPYC)."]}}